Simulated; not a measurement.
{"formula": "MnIrO4", "space_group": "Cmmm", "property": "plasma frequency and Fermi velocity", "method": {"name": "r²SCAN+U (U = 1.7 eV on Mn)", "program": "The DFT code and BoltzTraP2 26.3.1", "known_error": "In our tests on 28 metals, its plasma frequencies missed the measured ones by 13% in the median and were mostly too high, most of all in the magnets Fe and FeSn, at 1.7 and 2.6 times the measured."}, "notes": ["BoltzTraP2 interpolated the bands from 511 irreducible k-points. The sums over the Fermi surface are at 300 K, without spin–orbit coupling. The plasma frequency is Drude's, unscreened. All electrons are taken to have one mean free path λ, which isn't calculated. Correlations that make electrons heavier are left out.", "These figures depend on the U, and this method can leave a real Mott insulator metallic.", "These are the figures of the magnetic order that is given, and can change much with that order.", "The remaining notes are on the crystal's structure and ground state.", "The magnetic orders were compared without spin–orbit coupling, which is strong on Ir, and can change which is lowest.", "r²SCAN+U can choose the wrong magnetic order, or give one to a crystal that really has none."], "caution": "The crystal's structure or ground state is in some doubt; see the notes after the results.", "values": {"plasma_frequency_eV": 1.99, "rms_fermi_velocity_1e5_m_per_s": 2.72, "resistivity_times_mean_free_path_1e-16_ohm_m2": 38.6, "lowest_plasma_frequency_eV": 1.16, "highest_plasma_frequency_eV": 2.53, "resistivity_times_mean_free_path_along_best_axis_1e-16_ohm_m2": 25.3, "resistivity_times_mean_free_path_along_worst_axis_1e-16_ohm_m2": 82.0, "spin_polarisation_of_current_percent": 50}, "structure": {"cell": {"a": 6.291, "b": 6.27, "c": 3.113}, "sites": [["Mn", "2a", 0, 0, 0], ["Ir", "2c", 0.5, 0, 0.5], ["O", "4h", 0.1954, 0, 0.5], ["O", "4i", 0, 0.3034, 0]], "relaxed_in": "r²SCAN+U (U = 1.7 eV on Mn)", "starting_structure": "a calculated one from the Open Quantum Materials Database"}, "ground_state": {"method": "r²SCAN+U", "program": "dft", "energy_above_hull_meV_per_atom": 11, "magnetic_order": "ferrimagnetic"}, "notes_on_the_results": {"notes": ["The plasma frequency is 2.53 eV along a, 2.03 along c and 1.16 along b, with a root mean square of 1.99.", "The resistivity times λ is 25.3 × 10⁻¹⁶ Ω m² along a, 38.4 along c and 82.0 along b, with a harmonic mean of 38.6.", "The mean plasma frequency is 1.72 eV for the majority spin and 0.99 eV for the minority spin, which add in squares. In these sums the two spins have 0.15 and 0.06 states per eV and atom, with root-mean-square velocities of 2.81 and 2.50 × 10⁵ m/s. With one relaxation time, the current's spin polarisation is 50%, in favour of the majority spin.", "The remaining notes are on the crystal's structure and ground state.", "The crystal comes out as a metal with its U, which suits insulators: a U favours moments, and an order of charges or orbitals that would open a gap can be missed."]}, "run_times": {"this_property": ["r²SCAN+U single point with band energies, 3 runs (6 atoms, 1,440 k-points, spin-polarised): from 10 s (bands at 197 k-points) to 19 s (bands at 511 k-points) on 16 vCPUs (Intel Xeon), summing to 43 s.", "BoltzTraP2, band interpolation and Boltzmann transport, 2 runs (6 atoms, 4 bands): 2 s (197 irreducible k-points) and 3 s (511 irreducible k-points) on 4 vCPUs (AMD EPYC).", "Together these used 12 vCPU-minutes."]}}